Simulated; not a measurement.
{"formula": "CoMnAlO4", "space_group": "P4_122", "property": "band gap and magnetic moments under pressure", "method": {"name": "r²SCAN+U (U = 2.3 eV on Co and 1.7 eV on Mn), from cells of slightly less and more volume with the shape and atoms relaxed, at 0 K", "program": "dft", "known_error": "In our tests of r²SCAN on nine mostly stiff crystals without moments, the gap's dE/d ln V was on average 1.0 eV from the measured one and its dE/dP 7 meV per GPa, though a soft crystal's error per GPa can be many times that, and those tests say nothing of a magnet's slopes."}, "notes": ["The remaining notes are on the crystal's structure and ground state.", "In our tests on oxides, the gap in r²SCAN with a U missed measured ones by 0.5 eV on average, and was about as often too wide as too narrow.", "r²SCAN+U can choose the wrong magnetic order, or give one to a crystal that really has none."], "caution": "Some of these results are doubtful; see the notes after them.", "values": {"gap_slope_with_pressure_meV_per_GPa": 0.4, "gap_slope_with_log_volume_eV": -0.08, "least_direct_gap_slope_with_log_volume_eV": 0.11, "log_moment_slope_with_log_volume": 0.73, "hydrostatic_bulk_modulus_GPa": 199}, "structure": {"cell": {"a": 5.792, "c": 8.208}, "sites": [["Co", "4a", 0, 0.2539, 0], ["Mn", "4c", 0.2453, 0.2453, 0.375], ["Al", "4b", 0.5, 0.2532, 0], ["O", "8d", 0.0365, 0.2535, 0.7654], ["O", "8d", 0.254, 0.4727, 0.9829]], "relaxed_in": "r²SCAN+U (U = 2.3 eV on Co and 1.7 eV on Mn)", "starting_structure": "a calculated one from the Open Quantum Materials Database"}, "ground_state": {"method": "r²SCAN+U", "program": "dft", "energy_above_hull_meV_per_atom": 68, "band_gap_eV": 2.12, "magnetic_order": "antiferromagnetic"}, "notes_on_the_results": {"notes": ["With 2% less and more volume (steps of 0.02 in ln V), and the shape and atoms relaxed, in the same magnetic order, the pressure changes by +4.16 and −3.80 GPa, which is a bulk modulus of 199 GPa. Each 1% of volume changes a by 0.34% and c by 0.33%.", "The r²SCAN+U gap changes by 0 meV when squeezed and by −3 meV when stretched, so dE/d ln V is −0.08 eV and dE/dP is 0.4 meV per GPa. The two sides differ, so that slope is rough.", "The least direct gap changes by −4 meV when squeezed and by +1 meV when stretched, so its dE/d ln V is 0.11 eV and its dE/dP is −0.6 meV per GPa. The two sides differ, so that slope is rough.", "The integral of the spin density's size, which is 0.77 μB per atom, changes by −1.45% when squeezed and by +1.49% when stretched, so d ln m/d ln V is 0.73.", "A slope of under 1 eV in the volume is within the method's error, so even its sign is unsure."]}, "run_times": {"this_property": ["r²SCAN+U relaxation in a fixed cell, 6 runs (56 atoms, 80 k-points, spin-polarised): from 6.1 min (1 step) to 15 min (4 steps) on 16 vCPUs (Intel Xeon), summing to 62 min.", "r²SCAN+U single point with band energies, 3 runs (56 atoms, 80 k-points, bands at 39 k-points, spin-polarised): 2.3 to 7.3 min each on 16 vCPUs, summing to 16 min.", "Together these used 21 vCPU-hours."]}}